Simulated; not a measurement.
{"formula": "SrNi2Zn", "space_group": "R-3m", "property": "relaxed structure and formation energy", "method": {"name": "r²SCAN", "program": "dft", "known_error": "On alloys and other crystals with few anions or none in our tests, it missed measured formation enthalpies by 0.05 eV per atom and volumes by 1.5% on average. Its competing phases and elements may have used one too. Put on one zero, their energies agreed within 0.13 meV per atom in nine of ten, but about one magnetic run in fifty ended in another state."}, "notes": ["A learned potential took the relaxation's first steps, and DFT finished it. No distortion of lower symmetry was looked for, except any that an order of spins or orbitals brings, so the crystal may be unstable against one.", "The hull is built from a list of measured and predicted phases of these elements, in the same method. Most of those were relaxed by a learned potential and then loosely by DFT, which in a few left the potential's cell as it was.", "In our tests the cohesive energies of 22 transition metals missed by 0.4 eV per atom on average, and a compound carries its elements' errors in proportion.", "The states at the Fermi level are averaged over about 0.1 eV.", "Our list of phases has no other structure of this formula, so none was compared."], "values": {"formation_energy_eV_per_atom": -0.17, "energy_above_hull_meV_per_atom": 0, "cohesive_energy_eV_per_atom": 3.31, "band_gap_eV": 0.0, "states_at_fermi_level_per_eV_per_atom": 0.52, "unenhanced_sommerfeld_coefficient_mJ_per_K2_per_mol_of_atoms": 1.23, "density_g_per_cm3": 5.83, "volume_Å3_per_atom": 19.26, "magnetic_order": "none", "dimensions_of_bonding": 3, "is_polar": false, "nearest_neighbours_Å": {"Ni–Zn": 2.41, "Sr–Ni": 2.86}, "neighbours": {"Sr": "8 Ni (2 at 2.86 and 6 at 3.34 Å, the nearest two 180° apart) and 6 Zn at 3.53 Å", "Ni": "3 Zn at 2.41 Å, 3 Ni at 2.45 Å and 4 Sr (1 at 2.86 and 3 at 3.34 Å)", "Zn": "6 Ni at 2.41 Å and 6 Sr at 3.53 Å [distorted icosahedron]"}, "lowest_mixture_of_other_formulas": [{"formula": "Sr2Ni3", "space_group": "P-3m1", "share_of_atoms": 0.427, "formation_energy_eV_per_atom": -0.048, "structure_is_from": "OQMD"}, {"formula": "SrNi2Zn3", "space_group": "Cmcm", "share_of_atoms": 0.402, "formation_energy_eV_per_atom": -0.267, "structure_is_from": "OQMD"}, {"formula": "SrNi9Zn4", "space_group": "I4/mcm", "share_of_atoms": 0.171, "formation_energy_eV_per_atom": -0.166, "structure_is_from": "Alexandria"}], "energy_above_that_mixture_meV_per_atom": -14}, "structure": {"cell": {"a": 4.143, "c": 15.549}, "sites": [["Sr", "3a", 0, 0, 0], ["Ni", "6c", 0, 0, 0.1839], ["Zn", "3b", 0, 0, 0.5]], "relaxed_in": "r²SCAN", "before_relaxation": {"source": "a calculated one from the Open Quantum Materials Database", "space_group": "R-3m", "cell": {"a": 4.184, "c": 15.524}, "sites": [["Sr", "3a", 0, 0, 0], ["Ni", "6c", 0, 0, 0.1858], ["Zn", "3b", 0, 0, 0.5]]}}, "notes_on_the_results": {"notes": ["The formation energy is relative to fcc Sr (ferromagnetic in r²SCAN, unlike the real metal; the moments lower it by about 8 meV per atom), ferromagnetic fcc Ni and hcp Zn.", "The relaxed crystal is itself among the listed phases, one from OQMD.", "No lower state came from starting with parallel or opposed spins."]}, "run_times": {"relaxation_and_ground_state": ["The learned potential PET-OMat, first guess at the structure, which DFT may not use (4 atoms): 13 s on 4 vCPUs (AMD EPYC).", "r²SCAN single point, 9 runs: from 7 s (4 atoms, 500 k-points, light settings) to 29 s (8 atoms, 392 k-points, spin-polarised, light settings) on 4 vCPUs (AMD EPYC), summing to 1.9 min.", "r²SCAN single point, 2 runs (8 atoms, spin-polarised, light settings): 10 s (392 k-points) and 11 s (250 k-points) on 16 vCPUs (AMD EPYC).", "r²SCAN relaxation (4 atoms, 675 k-points, 4 steps): 11 s on 4 vCPUs (AMD EPYC).", "r²SCAN relaxation (4 atoms, 3,125 k-points, 5 steps): 21 s on 16 vCPUs (AMD EPYC).", "r²SCAN single point with band energies (4 atoms, 675 k-points, bands at 264 k-points): 14 s on 4 vCPUs (AMD EPYC).", "Together these used 21 vCPU-minutes."]}}